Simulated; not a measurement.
{"formula": "VRu", "space_group": "Pmma", "property": "Bader charges", "method": {"name": "r²SCAN, with Bader's analysis of the density", "program": "our DFT code", "known_error": "In our tests on over 100 crystals, our DFT code's and VASP's mean charges of an element differed by 0.01 e in the median, and by about 0.3 e at most, in perchlorates, where our DFT code's match a calculation with all the electrons."}, "notes": ["Sites are numbered by element in the order of the structure's list, and are given only where an element's atoms differ by 0.05 e or more.", "A Bader charge is not an oxidation state: in a salt it's usually smaller, and in an alloy it also counts how the atoms share the space.", "Our own script averages the atoms' charges, and gives any maximum of the density on a bond between two like atoms of a non-metal or metalloid to those atoms.", "Electrons between the atoms, as in an electride, count as an atom's unless the density has a maximum there.", "The remaining notes are on the crystal's structure and ground state.", "r²SCAN can give a metal moments that are too large, or that the real one lacks, and can choose the wrong order."], "values": {"mean_charges_e": {"V": 1.09, "Ru": -1.09}, "charges_of_unlike_sites_e": {"V1": 1.15, "V2": 1.05, "Ru1": -1.0, "Ru2": -1.13}, "mean_basin_volumes_Å3": {"V": 9.4, "Ru": 17.5}}, "structure": {"cell": {"a": 12.892, "b": 2.906, "c": 4.302}, "sites": [["V", "2e", 0.25, 0, 0.1809], ["V", "4i", 0.0745, 0, 0.6852], ["Ru", "2f", 0.25, 0.5, 0.6779], ["Ru", "4j", 0.0933, 0.5, 0.1823]], "relaxed_in": "r²SCAN", "starting_structure": "a calculated one from the Open Quantum Materials Database"}, "ground_state": {"method": "r²SCAN", "program": "our DFT code", "energy_above_hull_meV_per_atom": 6, "magnetic_order": "antiferromagnetic"}, "run_times": {"this_property": ["Our DFT code, r²SCAN single point with Bader charges (24 atoms, 288 k-points, spin-polarised): 79 s on 16 vCPUs (Intel Xeon)."]}}